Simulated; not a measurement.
{"formula": "Zr3Zn4In2", "space_group": "C2/m", "property": "plasma frequency and Fermi velocity", "method": {"name": "r²SCAN", "program": "The DFT code and BoltzTraP2 26.3.1", "known_error": "In our tests on 28 metals, its plasma frequencies missed the measured ones by 13% in the median and were mostly too high, most of all in the magnets Fe and FeSn, at 1.7 and 2.6 times the measured."}, "notes": ["BoltzTraP2 interpolated the bands from 2664 irreducible k-points. The sums over the Fermi surface are at 300 K, without spin–orbit coupling. The plasma frequency is Drude's, unscreened. All electrons are taken to have one mean free path λ, which isn't calculated. Correlations that make electrons heavier are left out."], "structure": {"cell": {"a": 10.138, "b": 4.45, "c": 8.373, "beta": 117.25}, "sites": [["Zr", "2a", 0, 0, 0], ["Zr", "4i", 0.3372, 0, 0.3275], ["Zn", "4i", 0.0502, 0, 0.392], ["Zn", "4i", 0.268, 0, 0.9469], ["In", "4i", 0.3824, 0, 0.7196]], "relaxed_in": "r²SCAN", "starting_structure": "a calculated one from the Alexandria database"}, "values": {"plasma_frequency_eV": 3.35, "rms_fermi_velocity_1e5_m_per_s": 4.37, "resistivity_times_mean_free_path_1e-16_ohm_m2": 20.3, "lowest_plasma_frequency_eV": 2.51, "highest_plasma_frequency_eV": 4.46, "resistivity_times_mean_free_path_along_best_axis_1e-16_ohm_m2": 13.4, "resistivity_times_mean_free_path_along_worst_axis_1e-16_ohm_m2": 28.8}, "ground_state": {"method": "r²SCAN", "program": "dft", "energy_above_hull_meV_per_atom": 29, "magnetic_order": "none"}, "notes_on_the_results": {"notes": ["The plasma frequency is 4.46 eV along [101], 2.72 at 12° from [10−1] and 2.51 along b, with a root mean square of 3.35. On their own k-mesh, these sums have 0.42 states per eV and atom at the Fermi level.", "The resistivity times λ is 13.4 × 10⁻¹⁶ Ω m² along [101], 26.1 at 12° from [10−1] and 28.8 along b, with a harmonic mean of 20.3."]}, "run_times": {"this_property": ["r²SCAN single point with band energies, 7 runs (9 atoms, 288 k-points): from 9 s (bands at 124 k-points) to 48 s (bands at 2,664 k-points) on 16 vCPUs (AMD EPYC), summing to 2.3 min.", "BoltzTraP2, band interpolation and Boltzmann transport, 4 runs (9 atoms): from 3 s (5 bands, 124 irreducible k-points) to 42 s (6 bands, 2,664 irreducible k-points) on 4 vCPUs (AMD EPYC), summing to 56 s.", "Together these used 40 vCPU-minutes."]}}